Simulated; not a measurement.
{"formula": "MgNH", "space_group": "P6/m", "property": "point defect", "of": {"defect": "interstitial H"}, "method": {"name": "r²SCAN supercell at one k-point, searched from several starting structures in PBEsol, corrected for its size, and set against HSE06's band edges", "program": "VASP 6.6.1, with our DFT code for the band edges and the permittivity, and pydefect 0.10.1 for the correction", "known_error": "Hydrogen's levels were 0.07 eV from measured ones on average in eight semiconductors, though in wide gaps it came out deep where a shallow state is also seen; formation energies were 0.5 eV off for Schottky and Frenkel pairs, nearly all in halides, and a like calculation of neutral oxygen vacancies was 0.8 eV off."}, "notes": ["Charges from +1 to −1 were calculated, in a supercell of 108 atoms whose images lie 11.0 Å apart. There, at one mean-value k-point, away from Γ, VASP relaxed eleven defect structures with PBEsol, and then, with r²SCAN, the best at each charge that the defect held. A relaxation stops, often at its first step in the second functional, once it is predicted to gain under 4 meV more in the first or 8 meV in the second, and that gain is counted. One that runs out of steps may have up to 50 meV left. The size correction (after Kumagai and Oba) uses a static permittivity of 5.3 to 7.4 by axis.", "Only its likeliest places were calculated, so a lower one may have been missed. Only the nearest neighbours are listed, so longer bonds may be left out. HSE06 often makes so wide a gap too narrow, by a few tenths of an eV or, in the widest, by over 2 eV, so levels may lie further from one edge or both than is given, and one just inside the true gap may be missed. The edges' error also passes into the formation energies of charged states, and of those with a shallow or localised carrier.", "The remaining notes are on the crystal's structure and ground state.", "A real form can lie above another if it is made at high pressure or temperature. DFT can also misrank two forms, as r²SCAN puts rutile above anatase, and hcp Co above bcc.", "The gap in r²SCAN is typically 20 to 30% too narrow, by our tests."], "caution": "The crystal's structure or ground state is in some doubt; see the notes after the results.", "structure": {"cell": {"a": 11.551, "c": 3.683}, "sites": [["Mg", "6j", 0.0709, 0.4269, 0], ["Mg", "6k", 0.1342, 0.7181, 0.5], ["N", "6j", 0.1376, 0.632, 0], ["N", "6k", 0.0756, 0.3459, 0.5], ["H", "6j", 0.2377, 0.6649, 0], ["H", "6k", 0.0571, 0.2493, 0.5]], "relaxed_in": "r²SCAN", "starting_structure": "a measured one from the Crystallography Open Database"}, "values": {"host_band_gap_eV": 3.51, "stable_charges": [1, -1], "transition_levels": [{"charges": "+1/-1", "above_valence_band_eV": 2.85, "below_conduction_band_eV": 0.66}], "formation_energy_with_fermi_level_at_valence_band_top_eV": {"+1": -1.57, "-1": 4.12}, "formation_energy_with_fermi_level_in_mid_gap_eV": 0.19, "growth_for_these_energies": {"chemical_potentials_from_elements_at_0_K_eV": {"H": -0.34}, "in_equilibrium_with": ["N₂ gas at 1000 K and 1 bar", "solid Mg₃N₂ from the Materials Project"]}}, "ground_state": {"method": "r²SCAN", "program": "our DFT code", "energy_above_hull_meV_per_atom": 6, "magnetic_order": "none"}, "notes_on_the_results": {"notes": ["Aligned by the mean electrostatic potential, HSE06's valence-band top lies 0.62 eV below r²SCAN's, and its conduction-band bottom 0.13 eV above r²SCAN's, whose gap is 2.76 eV with the supercell's settings. Unless it is said below, a deep level stays put while those edges move, so its depth changes by that edge's shift.", "The level (+1/−1) takes more than one electron at once (negative U), and there the charge 0 lies 0.54 eV higher by a hydrogen-like estimate.", "At a charge of +1, it has 1 N at 1.03 Å. At a charge of −1, it has 6 H at 1.96 to 2.05 Å and 3 Mg at 2.37 to 2.56 Å.", "By these energies the crystal can't form from H₂ and N₂ at 1000 K and 1 bar (−0.71 eV for H and −1.03 eV for N), so the growth that needs the least of those gases is taken, whether or not it is the best. From H₂ gas at 1000 K and 1 bar, whatever else that would form, H⁺ costs −1.20 eV with the Fermi level at the valence-band top.", "With the Fermi level less than 1.57 eV above the valence-band top its energy is below zero, so it would form until it had pushed the Fermi level back.", "The remaining notes are on the crystal's structure and ground state.", "The crystal lies 6 meV per atom above another structure of this formula, one from our own calculations in space group Pnma."]}, "run_times": {"this_property": ["Our DFT code, r²SCAN single point (36 atoms, 24 k-points): 11 s on 4 vCPUs (Intel Xeon).", "Our DFT code, HSE06 single point with band energies (36 atoms, 24 k-points, bands at 4 k-points): 2.4 min on 16 vCPUs (Intel Xeon).", "Our DFT code, r²SCAN single point with band energies (36 atoms, 72 k-points, bands at 4 k-points): 7 s on 16 vCPUs (AMD EPYC).", "Our DFT code, r²SCAN DFPT Γ-point phonons, permittivity and Born charges with their ground state (36 atoms, 72 k-points, further k-points of its own for the field's response): 1.7 min on 16 vCPUs (AMD EPYC).", "pydefect, finite-size charge corrections, 13 runs: 2 to 3 s each on 4 vCPUs (AMD EPYC), summing to 33 s.", "Its runs, timed or not, include those on the perfect crystal, and any on an element, but not those behind its hull of competing phases."]}}